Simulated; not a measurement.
{"formula": "BaSn4Sb2", "space_group": "R-3m", "property": "optical response and colour of a metal", "method": {"name": "r²SCAN+rVV10", "program": "dft", "known_error": "In our tests on 21 metals, its reflectance near 633 nm missed the measured one by 4 percentage points in the median, but by 19 to 28 in copper, TiN and AuAl₂, and in an earlier test by 38 in VN."}, "notes": ["The spectrum is that of independent particles, without local fields or spin–orbit coupling. The free electrons' damping isn't calculated, but taken as 0.1 eV. The transitions between bands are smeared by 0.1 eV, and their lifetimes, which would smooth peaks and dips, are left out.", "A reflectance is a flat surface's at normal incidence, and the colour is that of its mirror reflection in daylight. They and ε are means over polarisations. The film is free-standing and has that mean ε, and the sunlight is AM1.5G. The sphere is far smaller than the wavelength, and a value for a range is a mean over photon energy.", "The lowest plasmon is taken as the first energy at which ε₁ rises through zero with an ε₂ under 2, or under 5 if that zero is sharp. The strongest peak of energy loss can lie far higher. Over 8 eV ε₁ often grazes zero, so the plasmon can be many eV wide, and another zero could have counted. Its energy hasn't been tested against measurement."], "structure": {"cell": {"a": 5.196, "c": 28.944}, "sites": [["Ba", "3a", 0, 0, 0], ["Sn", "6c", 0, 0, 0.1664], ["Sn", "6c", 0, 0, 0.4355], ["Sb", "6c", 0, 0, 0.2681]], "relaxed_in": "r²SCAN+rVV10", "starting_structure": "a calculated one from the Alexandria database"}, "values": {"unscreened_plasma_energy_of_free_electrons_eV": 4.09, "least_unscreened_plasma_energy_over_polarisations_eV": 2.79, "polarisation_of_plasmon_and_onset": "across c", "lowest_plasmon_eV": 12.52, "interband_onset_eV": null, "reflectance_percent": {"450 nm": 62, "550 nm": 64, "633 nm": 66, "650 nm": 66}, "permittivity_at_633_nm": {"ε1": -7.3, "ε2": 32}, "interband_ε2": {"0.5 eV": 63, "0.75 eV": 35, "1 eV": 27, "1.25 eV": 26, "1.5 eV": 40, "2 eV": 30, "3 eV": 18, "5 eV": 3.8}, "plasmonic_quality_−ε1/ε2_at_633_nm": 0.23, "colour_CIELAB": {"L*": 84, "a*": 1, "b*": 1, "C*": 2}, "sunlight_absorbed_by_an_opaque_piece_percent": 38, "daylight_through_a_10_nm_film_percent": 16, "width_of_hyperbolic_range_eV": 0.0, "absorption_of_a_small_sphere_in_water_um2_per_um3": {"400 to 700 nm": 10, "700 to 1350 nm": 3.0}, "mean_interband_ε2_from_800_to_2500_nm": 35}, "ground_state": {"method": "r²SCAN+rVV10", "program": "dft", "energy_above_hull_meV_per_atom": 158, "magnetic_order": "none"}, "notes_on_the_results": {"notes": ["The free electrons' plasma energy is 4.09 eV (4.6 across c and 2.8 along c). The plasmon is given for light polarised across c, where the crystal conducts best. That polarisation's ε₁ first rises through zero at 0.95 eV, but with an ε₂ of 36 that is too damped to count as a plasmon. The lowest zero that is sharp, or has little loss, is the plasmon at 12.52 eV.", "Up to 8 eV, the mean ε₂ of the transitions between bands has local peaks of 64 at 0.5 eV and 44 at 1.6 eV. For light polarised across c, the ε₂ of the transitions between bands is already over 1 at 0.3 eV, the lowest energy that is looked at, so no onset is given. A clear window, in which it stays under 1 just above the plasmon, is looked for only where the plasmon lies under 5 eV.", "At 633 nm, by axis, ε is −17 + 34i across c and 12 + 27i along c. Depending on the polarisation, it reflects 71% across c and 54% along c, a contrast of 18 points by the unrounded values.", "The absorption of a small sphere of it in water has no strong, clear peak between 0.5 and 5 eV, but rises to 100 μm² per μm³ by 5 eV. The sphere's plasmon needs ε₁ near −3.5 and a small ε₂.", "From 1.60 eV to 3.00 eV, ε₁ is negative for one polarisation and positive for another, and that is the widest of several such stretches. But to count as hyperbolic it has to be larger in size than ε₂ in both, and no such range is 0.05 eV wide. Within that stretch it comes nearest at 1.93 eV, where ε is −17 + 36i across c and 12 + 27i along c."]}, "run_times": {"this_property": ["r²SCAN+rVV10 single point with independent-particle optics (7 atoms, 338 k-points, 169-point k-mesh for the optics, 117 bands, k·p interpolation between the k-points): 1.7 min on 4 vCPUs (Intel Xeon)."]}}